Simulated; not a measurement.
{"formula": "Rb2SrThS4", "space_group": "P2/m", "property": "point defect", "of": {"defect": "Rb on Sr's site"}, "method": {"name": "r²SCAN+rVV10 supercell at one k-point, searched from several starting structures in PBEsol, corrected for its size, and set against HSE06's band edges", "program": "VASP 6.6.1, with our DFT code for the band edges and the permittivity, and pydefect 0.10.1 for the correction", "known_error": "This sort of defect wasn't checked systematically, but donors' levels deeper than 0.1 eV were 0.4 eV from measured ones on average, and anion vacancies' 0.6 eV, and localised holes were up to 0.8 eV too deep; formation energies were 0.5 eV off for Schottky and Frenkel pairs, nearly all in halides, and a like calculation of neutral oxygen vacancies was 0.8 eV off."}, "notes": ["Charges from +3 to −1 were calculated, in a supercell of 48 atoms whose images lie 11.3 Å apart. There, at one mean-value k-point, away from Γ, VASP relaxed 15 defect structures with PBEsol, and then, with r²SCAN+rVV10, the best at each charge that the defect held. A relaxation stops, often at its first step in the second functional, once it is predicted to gain under 4 meV more in the first or 8 meV in the second, and that gain is counted. One that runs out of steps may have up to 50 meV left. The size correction (after Kumagai and Oba) uses a static permittivity of 7.2 to 12.3 by axis.", "The remaining notes are on the crystal's structure and ground state.", "The gap in r²SCAN+rVV10 is typically 20 to 30% too narrow, by our tests."], "caution": "Some of these results are doubtful; see the notes after them.", "structure": {"cell": {"a": 7.405, "b": 4.277, "c": 7.987, "beta": 107.87}, "sites": [["Rb", "1a", 0, 0, 0], ["Rb", "1e", 0.5, 0.5, 0], ["Sr", "1f", 0, 0.5, 0.5], ["Th", "1g", 0.5, 0, 0.5], ["S", "2m", 0.2556, 0, 0.701], ["S", "2n", 0.2831, 0.5, 0.3007]], "relaxed_in": "r²SCAN+rVV10", "starting_structure": "a calculated one from the Alexandria database"}, "values": {"host_band_gap_eV": 3.2, "stable_charges": [0, -1], "further_charges_may_be_stable": true, "transition_levels": [{"charges": "0/-1", "above_valence_band_eV": 0.81, "below_conduction_band_eV": 2.39, "kind": "hole localised at the defect"}], "formation_energy_with_fermi_level_at_valence_band_top_eV": {"+1": 1.52, "0": 1.39, "-1": 2.2}, "formation_energy_with_fermi_level_in_mid_gap_eV": 0.6, "growth_for_these_energies": {"favours_the_defect": "most", "chemical_potentials_from_elements_at_0_K_eV": {"Rb": -1.48, "Sr": -4.25}, "in_equilibrium_with": ["solid SrS from the Materials Project", "solid Rb₂S₂ from the Materials Project"]}, "opposite_growth": {"chemical_potentials_from_elements_at_0_K_eV": {"Rb": 0.0, "Sr": -1.19}, "in_equilibrium_with": ["solid SrS from the Materials Project", "solid Rb₂ThS₃ from Alexandria", "solid ThS from the Materials Project"], "adds_to_formation_energy_eV": 1.58}, "unpaired_electrons": {"0": 1, "-1": 0}, "capture_of_a_carrier": {"charge_before": 0, "captures": "electron", "zero_phonon_line_eV": 2.39, "relaxation_energy_eV": 0.67, "mean_phonon_energy_meV": 21, "huang_rhys_factor": 31.1, "classical_barrier_to_nonradiative_capture_eV": 1.12, "emission_peak_if_radiative_eV": 1.73, "emission_width_at_300_K_eV": 0.45}}, "ground_state": {"method": "r²SCAN+rVV10", "program": "our DFT code", "energy_above_hull_meV_per_atom": 1, "magnetic_order": "none"}, "notes_on_the_results": {"notes": ["Aligned by the mean electrostatic potential, HSE06's valence-band top lies 0.37 eV below r²SCAN+rVV10's, and its conduction-band bottom 0.17 eV above r²SCAN+rVV10's, whose gap is 2.66 eV with the supercell's settings. These values leave out spin–orbit coupling, which hardly changes the ground state's gap. Unless it is said below, a deep level stays put while those edges move, so its depth changes by that edge's shift.", "At the level (0/−1) the hole is localised on a single S (one with 4 Rb, 1 Sr and 1 Th neighbours). Its energy is taken from the orbital that it empties, in the distorted cell with that orbital filled, since r²SCAN would spread it out, and moves with the valence-band top from r²SCAN to HSE06. It isn't known whether the defect can turn positive, since no starting structure put a second hole into the first one's distortion.", "At a charge of −1, it has 6 S at 3.14 to 3.20 Å, where Sr had 6 S at 2.98 Å. At a charge of 0 the defect has the localised hole. 70% of its orbital is on one S. The S's bond to Th, of 2.72 Å, lengthens by 0.25 Å, its bond to Sr, of 2.97 Å, lengthens by 0.08 Å, and its 4 bonds to Rb, of 3.18 to 3.48 Å, lengthen by between 0.00 and 0.07 Å.", "At a charge of +1 it or the atoms near it can rearrange, but the best such structure that was found misses being stable by 0.14 eV where it comes nearest: it has 6 S at 2.99 to 3.16 Å, where Sr had 6 S at 2.98 Å, and lies 0.6 Å off the site, and 2 S atoms have moved 1.0 Å off their sites, and two S have formed a bond of 2.15 Å.", "These energies put the crystal 1 meV per atom above its competing phases of other formulas, which is within the functional's error, so it is taken as level with them, which narrows the chemical potentials' range or fixes them.", "At a charge of 0 the defect can capture an electron from the conduction-band bottom, which frees 2.39 eV. The atoms then move, by 3.8 amu^½ Å in mass-weighted distance, and give 0.67 eV to phonons, so the emission peaks at 1.73 eV. Of that relaxation, 0.26 eV is the correction for the cell's size, mostly for the ions' polarisation beyond it. The motion and its forces are only those within the cell. By the forces that set off that motion, the phonons' mean energy is 21 meV, and so the Huang–Rhys factor is 31. That makes the band 0.28 eV wide at half its height in the cold, and 0.45 eV at 300 K. The two states' parabolas cross 1.1 eV up, which is the classical barrier to capture without light. Any error in HSE06's gap passes into these energies. Stiff modes rule the phonons' mean energy, so the Huang–Rhys factor is a lower bound. In our tests in GaN, this method's emission peaks were 0.15 to 0.9 eV too low.", "Much of the conduction-band bottom lies on Th, whose 5f levels r²SCAN+rVV10 misplaces, so the defect's levels are less sure than usual.", "By this method a hole also traps itself in the perfect crystal, by 0.19 eV, so no more than the rest of its depth binds it to the defect.", "With the Fermi level less than 1.01 eV below the conduction-band bottom its energy is below zero, so it would form until it had pushed the Fermi level back.", "Only the nearest neighbours are listed, so longer bonds may be left out. HSE06 often makes so wide a gap too narrow, by a few tenths of an eV or, in the widest, by over 2 eV, so levels may lie further from one edge or both than is given, and one just inside the true gap may be missed. The edges' error also passes into the formation energies of charged states, and of those with a shallow or localised carrier."]}, "run_times": {"this_property": ["Our DFT code, r²SCAN single point, 2 runs (8 atoms): 8 s (36 k-points) and 12 s (168 k-points) on 4 vCPUs.", "Our DFT code, r²SCAN single point with band energies, 3 runs (8 atoms): from 12 s (36 k-points, bands at 30 k-points) to 15 s (36 k-points, bands at 108 k-points) on 4 vCPUs, summing to 40 s.", "Our DFT code, HSE06 single point with band energies (8 atoms, 48 k-points, bands at 4 k-points): 67 s on 16 vCPUs (Intel Xeon).", "Our DFT code, r²SCAN DFPT Γ-point phonons, permittivity and Born charges with their ground state (8 atoms, 60 k-points, further k-points of its own for the field's response): 36 s on 16 vCPUs (Intel Xeon).", "pydefect, finite-size charge corrections, 21 runs: 2 to 4 s each on 4 vCPUs (AMD EPYC), summing to 55 s.", "Its runs, timed or not, include those on the perfect crystal, and any on an element, but not those behind its hull of competing phases."]}}